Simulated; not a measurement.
{"formula": "La2Au7Al3", "space_group": "P2/m", "property": "optical response and colour of a metal", "method": {"name": "r²SCAN", "program": "our DFT code", "known_error": "In our tests on 21 metals, its reflectance near 633 nm missed the measured one by 4 percentage points in the median, but by 19 to 28 in copper, TiN and AuAl₂, and in an earlier test by 38 in VN."}, "notes": ["The spectrum is that of independent particles, without local fields or spin–orbit coupling. The free electrons' damping isn't calculated, but taken as 0.1 eV. The transitions between bands are smeared by 0.1 eV, and their lifetimes, which would smooth peaks and dips, are left out.", "A reflectance is a flat surface's at normal incidence, and the colour is that of its mirror reflection in daylight. They and ε are means over polarisations. The film is free-standing and has that mean ε, and the sunlight is AM1.5G. The sphere is far smaller than the wavelength, and a value for a range is a mean over photon energy. The dip is the lowest clear local minimum from 390 to 750 nm, and its place is only rough.", "r²SCAN puts the filled d bands of Au too high, so any transitions from them begin too low, in a true metal by some tenths of an eV. r²SCAN misplaces the f levels of La, so the transitions from or to them are unreliable.", "The lowest plasmon is taken as the first energy at which ε₁ rises through zero with an ε₂ under 2, or under 5 if that zero is sharp. The strongest peak of energy loss can lie far higher. Over 8 eV ε₁ often grazes zero, so the plasmon can be many eV wide, and another zero could have counted. Its energy hasn't been tested against measurement."], "structure": {"cell": {"a": 5.796, "b": 4.481, "c": 9.337, "beta": 91.08}, "sites": [["La", "2m", 0.2324, 0, 0.7522], ["Au", "1b", 0, 0.5, 0], ["Au", "1e", 0.5, 0.5, 0], ["Au", "1f", 0, 0.5, 0.5], ["Au", "2m", 0.2605, 0, 0.1], ["Au", "2m", 0.2856, 0, 0.4112], ["Al", "1h", 0.5, 0.5, 0.5], ["Al", "2n", 0.2379, 0.5, 0.2482]], "relaxed_in": "r²SCAN", "starting_structure": "a guess, made by putting other elements into another crystal's structure, and relaxing or resizing it with learned potentials"}, "values": {"unscreened_plasma_energy_of_free_electrons_eV": 4.67, "least_unscreened_plasma_energy_over_polarisations_eV": 4.27, "polarisation_of_plasmon_and_onset": "in the direction in which the crystal conducts best", "lowest_plasmon_eV": 11.13, "interband_onset_eV": null, "reflectance_percent": {"450 nm": 42, "550 nm": 56, "633 nm": 60, "650 nm": 61}, "permittivity_at_633_nm": {"ε1": -6.8, "ε2": 13}, "dip_in_reflectance": {"wavelength_nm": 410, "reflectance_percent": 39}, "interband_ε2": {"0.5 eV": 100, "0.75 eV": 57, "1 eV": 31, "1.25 eV": 21, "1.5 eV": 16, "2 eV": 12, "3 eV": 9.0, "5 eV": 7.2}, "plasmonic_quality_−ε1/ε2_at_633_nm": 0.54, "colour_CIELAB": {"L*": 79, "a*": -2, "b*": 13, "C*": 13}, "sunlight_absorbed_by_an_opaque_piece_percent": 35, "daylight_through_a_10_nm_film_percent": 36, "width_of_hyperbolic_range_eV": 0.0, "absorption_of_a_small_sphere_in_water_um2_per_um3": {"400 to 700 nm": 25, "700 to 1350 nm": 5.2}, "mean_interband_ε2_from_800_to_2500_nm": 40}, "ground_state": {"method": "r²SCAN", "program": "our DFT code", "energy_above_hull_meV_per_atom": 58, "magnetic_order": "none"}, "repeats": [{"of": "a metal's optical spectrum", "report": ["Where the record gives no value, any figure that this repeat has for it isn't a value either.", "Optical spectrum by independent particles, in VASP with r²SCAN, on the structure that r²SCAN relaxed in our DFT code, without local fields or spin–orbit coupling. It takes from our DFT code what the highest bands add to ε₁. The free electrons' damping isn't calculated, but taken as 0.1 eV. VASP smears the transitions by 0.25 eV, against 0.1 in our DFT code, so more of the lowest ones' absorption can show at 0.5 eV.", "The free electrons' plasma energy is 4.54 eV (5.1 along b, 4.3 at 39° from a and 4.2 at 38° from c). The plasmon is given for light polarised in the direction in which the crystal conducts best. That polarisation's ε₁ first rises through zero at 3.36 eV, but with an ε₂ of 9.1 that is too damped to count as a plasmon. The lowest zero that is sharp, or has little loss, is the plasmon at 11.17 eV.", "The transitions between bands give a mean ε₂ of 112 at 0.5 eV, 34 at 1 eV, 12 at 2 eV, 9.3 at 3 eV and 7.3 at 5 eV. For light polarised in the direction in which the crystal conducts best, their ε₂ is already over 1 at 0.3 eV, the lowest energy that is looked at, so no onset is given. A clear window, in which it stays under 1 just above the plasmon, is looked for only where the plasmon lies under 5 eV.", "At 633 nm (1.96 eV) the mean ε is −6.8 + 13i, so that −ε₁/ε₂ is 0.53, and a flat surface reflects 60%, as a mean over polarisations. With the polarisation, the reflectance runs from 57 to 64%, a contrast of 6 points by the unrounded values.", "It reflects 43% at 450 nm, 55% at 550 nm and 61% at 650 nm. In daylight that is a lightness L* of 79, with a* = 0 (red is positive and green negative) and b* = 12 (yellow is positive and blue negative), for a chroma of 12.", "An opaque piece absorbs 36% of sunlight (AM1.5G), and a free film 10 nm thick, with its ε averaged over directions, would pass 36% of daylight.", "A sphere of it in water, far smaller than the wavelength, has a cross-section for absorption, in μm² for each μm³, of 24 from 400 to 700 nm and 5.1 from 700 to 1350 nm, as means over photon energy. It has no strong, clear peak between 0.5 and 5 eV, but rises to 68 by 5 eV. The sphere's plasmon needs ε₁ near −3.5 and a small ε₂.", "From 800 to 2500 nm the transitions between bands give a mean ε₂ of 44. Within that range their ε₂ is 112 at 0.5 eV, 62 at 0.75 eV, 34 at 1 eV, 22 at 1.25 eV and 17 at 1.5 eV.", "From 2.66 eV to 4.41 eV, ε₁ is negative for one polarisation and positive for another. But to count as hyperbolic it has to be larger in size than ε₂ in both, and no such range is 0.05 eV wide. Within that stretch it comes nearest at 4.09 eV, where ε is −1.7 + 8.4i at 5° from a and 2.0 + 9.8i nearly perpendicular to the ab plane.", "These values are from the mean of the spectra on several k-meshes, whose plasma energies are 4.5, 4.5 and 4.6 eV."]}], "notes_on_the_results": {"notes": ["The free electrons' plasma energy is 4.67 eV (5.1 along b, 4.6 at 17° from c and 4.3 at 16° from a). The plasmon is given for light polarised in the direction in which the crystal conducts best. That polarisation's ε₁ first rises through zero at 3.00 eV, but with an ε₂ of 8.1 that is too damped to count as a plasmon. The lowest zero that is sharp, or has little loss, is the plasmon at 11.13 eV.", "For light polarised in the direction in which the crystal conducts best, the ε₂ of the transitions between bands is already over 1 at 0.3 eV, the lowest energy that is looked at, so no onset is given. A clear window, in which it stays under 1 just above the plasmon, is looked for only where the plasmon lies under 5 eV.", "At 633 nm, depending on the polarisation, the reflectance runs from 58 to 62%, a contrast of 4 points.", "The absorption of a small sphere of it in water has no strong, clear peak between 0.5 and 5 eV, but rises to 68 μm² per μm³ by 5 eV. The sphere's plasmon needs ε₁ near −3.5 and a small ε₂.", "From 2.60 eV to 4.46 eV, ε₁ is negative for one polarisation and positive for another. But to count as hyperbolic it has to be larger in size than ε₂ in both, and no such range is 0.05 eV wide. Within that stretch it comes nearest at 3.32 eV, where ε is −2.3 + 11i at 17° from a and 2.6 + 7.7i at 18° from c."]}, "run_times": {"this_property": ["Our DFT code, r²SCAN single point with independent-particle optics (12 atoms, 252 k-points, 126-point k-mesh for the optics, 179 bands, k·p interpolation between the k-points): 54 s on 16 vCPUs (AMD EPYC)."]}}